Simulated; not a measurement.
{"formula": "MnTa3(PO4)6", "space_group": "P1", "property": "orbital make-up of the electronic states", "method": {"name": "r²SCAN+U (U = 1.7 eV on Mn), with Löwdin's projections of the states", "program": "our DFT code", "known_error": "In our tests on eleven compounds of Cr to Ni, VASP's U, which acts on other orbitals than our DFT code's, gave the d states 1 to 9 points more of the valence edge, in one made the lowest empty state another band's, and moved the d states' centre up by up to 0.4 eV and the anion's p down by up to 0.6 in the five where those were compared, while another choice of orbitals often changes a share by 10 to 60% of itself."}, "notes": ["Our DFT code projects the states on free atoms' orbitals, made orthogonal by Löwdin's method, and our own script averages over energy, so counts and shares are approximate.", "A shell's centre is the mean energy of the middle 80% of its filled states, over all its element's atoms, and its marks are the means around their 10% and 90% points. Its count includes its share of the bonds, so a formally empty shell has one too.", "What a shell has below the lowest energy that is counted, as in the 2s bands of N, O and F, is left out, so its count can be short.", "Energies are from the valence-band top, and states are counted down to −12 eV. A shell may have gaps between its marks, so its centre is a mean and needn't be a level. Weight in a distant band can pull a mark far out, and the centre too.", "The U lowers the filled states of the shell that it acts on and raises the empty ones, so these figures depend on its size.", "The shares of the highest filled and the lowest empty state are means over any states that are degenerate with them. Those within 0.3 eV can differ, since a flatter band nearby can outweigh that state.", "The rest of the states lies in shells that aren't named, such as most elements' outer s, or in no orbital, as between the atoms. Most metals' empty p shells aren't projected on, so their neighbours' counts and shares take in part of that weight.", "These states are calculated without spin–orbit coupling, which would split Ta 5d.", "The remaining notes are on the crystal's structure and ground state.", "In our tests on oxides, the gap in r²SCAN with a U missed measured ones by 0.5 eV on average, and was about as often too wide as too narrow.", "r²SCAN+U can choose the wrong magnetic order, or give one to a crystal that really has none.", "With a U, an order of the d orbitals can distort a crystal far more than it really does."], "caution": "The crystal's structure or ground state is in some doubt; see the notes after the results.", "structure": {"cell": {"a": 8.564, "b": 8.609, "c": 8.881, "alpha": 90.75, "beta": 118.04, "gamma": 119.62}, "sites": [["Mn", "1a", 0, 0, 0], ["Ta", "1a", 0.4223, 0.7106, 0.1376], ["Ta", "1a", 0.4279, 0.2131, 0.6456], ["Ta", "1a", 0.994, 0.4969, 0.4938], ["P", "1a", 0.2038, 0.8223, 0.3146], ["P", "1a", 0.2055, 0.8906, 0.823], ["P", "1a", 0.4881, 0.3808, 0.311], ["P", "1a", 0.4964, 0.6107, 0.8161], ["P", "1a", 0.9292, 0.3204, 0.8211], ["P", "1a", 0.93, 0.1045, 0.308], ["O", "1a", 0.0434, 0.8916, 0.8474], ["O", "1a", 0.0459, 0.8399, 0.1591], ["O", "1a", 0.082, 0.6379, 0.3487], ["O", "1a", 0.0854, 0.7288, 0.6521], ["O", "1a", 0.1132, 0.505, 0.9817], ["O", "1a", 0.1255, 0.1358, 0.4805], ["O", "1a", 0.2848, 0.5585, 0.6462], ["O", "1a", 0.3195, 0.2066, 0.1519], ["O", "1a", 0.3431, 0.074, 0.7952], ["O", "1a", 0.3449, 0.9855, 0.4909], ["O", "1a", 0.3618, 0.8647, 0.9824], ["O", "1a", 0.3634, 0.8122, 0.2854], ["O", "1a", 0.4683, 0.5495, 0.2817], ["O", "1a", 0.4676, 0.6095, 0.9753], ["O", "1a", 0.4936, 0.3529, 0.4842], ["O", "1a", 0.5118, 0.442, 0.7907], ["O", "1a", 0.6803, 0.7925, 0.8424], ["O", "1a", 0.7101, 0.4461, 0.3486], ["O", "1a", 0.7178, 0.2771, 0.7951], ["O", "1a", 0.7289, 0.9186, 0.2735], ["O", "1a", 0.9054, 0.2644, 0.3435], ["O", "1a", 0.919, 0.3635, 0.6497], ["O", "1a", 0.9517, 0.1085, 0.1485], ["O", "1a", 0.9535, 0.1617, 0.8423]], "relaxed_in": "r²SCAN+U (U = 1.7 eV on Mn)", "starting_structure": "a guess, made by putting other elements into another crystal's structure, and relaxing or resizing it with learned potentials"}, "values": {"filled_shells": {"Mn 3d": {"electrons_per_atom": 4.8, "centre_eV": -3.7, "lower_mark_eV": -6.5, "upper_mark_eV": -0.8}, "Ta 5d": {"electrons_per_atom": 2.3, "centre_eV": -5.85, "lower_mark_eV": -9.6, "upper_mark_eV": -3.0}, "P 3p": {"electrons_per_atom": 1.0, "centre_eV": -6.32, "lower_mark_eV": -8.2, "upper_mark_eV": -3.1}, "O 2p": {"electrons_per_atom": 5.0, "centre_eV": -4.07, "lower_mark_eV": -7.9, "upper_mark_eV": -1.6}}, "shares_within_0.3_eV_of_the_valence_band_top_percent": {"Mn 3d": 45, "O 2p": 45, "P 3p": 2, "Ta 5d": 1, "the rest": 8}, "shares_within_0.3_eV_of_the_conduction_band_bottom_percent": {"Mn 3d": 61, "O 2p": 25, "P 3p": 2, "Ta 5d": 1, "the rest": 10}, "shares_of_the_highest_filled_state_percent": {"O 2p": 47, "Mn 3d": 44, "P 3p": 1, "the rest": 7}, "shares_of_the_lowest_empty_state_percent": {"Mn 3d": 62, "O 2p": 23, "Ta 5d": 3, "P 3p": 2, "the rest": 11}, "other_spins_edge_below_the_valence_band_top_eV": 1.08, "other_spins_edge_above_the_conduction_band_bottom_eV": 1.74, "top_and_bottom_have_opposite_spins": false}, "ground_state": {"method": "r²SCAN+U", "program": "our DFT code", "energy_above_hull_meV_per_atom": 0, "magnetic_order": "ferromagnetic", "kind_of_order_is_decided_in_this_method": false}, "notes_on_the_results": {"notes": ["The remaining notes are on the crystal's structure and ground state.", "The crystal's relaxation began in space group R3 with 34 atoms in the primitive cell, and didn't keep that symmetry.", "The magnetic order is undecided, since the lowest states are too close to rank with confidence. The spins lie 8.6 Å or more apart and hardly couple, so they would be paramagnetic at all but the lowest temperatures.", "The gap depends on the order: in r²SCAN+U and on the same k-points, another state, with opposed spins and no net moment, has a gap that is 0.08 eV wider.", "The electrons with a U may settle in several states, and this is the lowest that a search found in this cell."]}, "run_times": {"this_property": ["Our DFT code, r²SCAN+U single point with density of states (34 atoms, 4×4×4 k-mesh, 576-point k-mesh for the density of states, spin-polarised): 12 min on 16 vCPUs (AMD EPYC)."]}}